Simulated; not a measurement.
{"formula": "C24H34Cl2N4NiO4P2S4", "space_group": "P-1", "property": "relaxed structure and formation energy", "method": {"name": "r²SCAN+rVV10", "program": "dft", "known_error": "On molecular and organic crystals with hydrogen in our tests, none with a Hubbard U, it put 14 formation energies 0.1 eV per atom below their measured enthalpies, and made volumes 5% too small, on average. Its competing phases and elements may have used any of our builds. Put on one zero, their energies agreed within 0.13 meV per atom in nine of ten, but about one magnetic run in fifty ended in another state."}, "notes": ["The hull is built from a list of measured and predicted phases of these elements, in the same method. Most of those were relaxed by a learned potential and then loosely by DFT, which in a few left the potential's cell as it was.", "In our tests the cohesive energies of 22 transition metals missed by 0.4 eV per atom on average, and a compound carries its elements' errors in proportion.", "The formation energy leaves out zero-point energy, which matters with so much hydrogen, and in our tests those of compounds rich in N–H bonds lay 0.06 to 0.19 eV per atom below their measured enthalpies.", "The cohesive energy is relative to free atoms, and not to free molecules.", "An organic compound can lie far above the hull and still keep, since its bonds change only over high barriers.", "The groups are judged by their atoms' distances, and leave out bonds to metals.", "A label such as N1 counts that element's sites, in the structure's order.", "Our list of phases has no other structure of this formula, so none was compared."], "caution": "Some of these results are doubtful; see the notes after them.", "structure": {"cell": {"a": 7.744, "b": 10.01, "c": 11.703, "alpha": 112.99, "beta": 98.85, "gamma": 98.2}, "sites": [["N", "2i", 0.1418, 0.0213, 0.8874], ["N", "2i", 0.3658, 0.8881, 0.8213], ["H", "2i", 0.0627, 0.9986, 0.396], ["H", "2i", 0.0438, 0.3554, 0.3458], ["H", "2i", 0.1152, 0.4469, 0.9139], ["H", "2i", 0.1707, 0.5303, 0.1498], ["H", "2i", 0.1759, 0.7832, 0.4085], ["H", "2i", 0.2242, 0.0248, 0.3091], ["H", "2i", 0.1999, 0.276, 0.1693], ["H", "2i", 0.293, 0.6661, 0.1129], ["H", "2i", 0.3386, 0.8082, 0.3223], ["H", "2i", 0.3505, 0.9451, 0.4768], ["H", "2i", 0.3488, 0.4659, 0.9222], ["H", "2i", 0.3457, 0.7348, 0.5761], ["H", "2i", 0.4041, 0.5472, 0.16], ["H", "2i", 0.3787, 0.6823, 0.8204], ["H", "2i", 0.3989, 0.9534, 0.7755], ["H", "2i", 0.4302, 0.1759, 0.0848], ["H", "2i", 0.4974, 0.3433, 0.6], ["Ni", "1a", 0, 0, 0], ["C", "2i", 0.145, 0.9433, 0.3321], ["C", "2i", 0.1774, 0.3357, 0.3622], ["C", "2i", 0.242, 0.4448, 0.9683], ["C", "2i", 0.2596, 0.8645, 0.3879], ["C", "2i", 0.2388, 0.9193, 0.8846], ["C", "2i", 0.2629, 0.3542, 0.4823], ["C", "2i", 0.2661, 0.2913, 0.2636], ["C", "2i", 0.2794, 0.5532, 0.1061], ["C", "2i", 0.4333, 0.3279, 0.5054], ["C", "2i", 0.4378, 0.2652, 0.2841], ["C", "2i", 0.47, 0.7795, 0.8249], ["C", "2i", 0.4798, 0.7161, 0.5943], ["P", "2i", 0.1669, 0.1522, 0.8353], ["O", "2i", 0.028, 0.8323, 0.2126], ["O", "2i", 0.2306, 0.2974, 0.9652], ["S", "2i", 0.1723, 0.8369, 0.98], ["S", "2i", 0.3181, 0.1303, 0.7144], ["Cl", "2i", 0.1544, 0.4135, 0.6071]], "relaxed_in": "r²SCAN+rVV10", "before_relaxation": {"source": "a measured one from the Crystallography Open Database", "space_group": "P-1", "cell": {"a": 7.85, "b": 10.187, "c": 11.691, "alpha": 113.28, "beta": 97.46, "gamma": 97.12}, "sites": [["N", "2i", 0.1493, 0.0267, 0.8917], ["N", "2i", 0.3717, 0.8928, 0.8228], ["H", "2i", 0.0466, 0.9853, 0.3889], ["H", "2i", 0.0649, 0.3535, 0.3558], ["H", "2i", 0.1312, 0.4442, 0.9213], ["H", "2i", 0.1746, 0.5281, 0.1426], ["H", "2i", 0.178, 0.8065, 0.4], ["H", "2i", 0.1829, 0.0172, 0.3141], ["H", "2i", 0.2124, 0.2797, 0.1894], ["H", "2i", 0.2863, 0.6458, 0.1089], ["H", "2i", 0.3137, 0.836, 0.3243], ["H", "2i", 0.3163, 0.9522, 0.4605], ["H", "2i", 0.338, 0.4555, 0.9292], ["H", "2i", 0.3703, 0.7347, 0.5759], ["H", "2i", 0.3776, 0.5403, 0.1514], ["H", "2i", 0.3853, 0.6954, 0.8138], ["H", "2i", 0.4047, 0.9473, 0.7843], ["H", "2i", 0.4462, 0.186, 0.1005], ["H", "2i", 0.4787, 0.3399, 0.5924], ["Ni", "1a", 0, 0, 0], ["C", "2i", 0.1193, 0.9419, 0.3301], ["C", "2i", 0.1788, 0.3366, 0.37], ["C", "2i", 0.2399, 0.4405, 0.9687], ["C", "2i", 0.2434, 0.8803, 0.383], ["C", "2i", 0.2431, 0.9231, 0.885], ["C", "2i", 0.2611, 0.3549, 0.489], ["C", "2i", 0.2677, 0.2916, 0.2705], ["C", "2i", 0.2725, 0.5481, 0.1048], ["C", "2i", 0.4269, 0.3278, 0.5102], ["C", "2i", 0.4367, 0.2653, 0.2893], ["C", "2i", 0.469, 0.7789, 0.8208], ["C", "2i", 0.4846, 0.7165, 0.5903], ["P", "2i", 0.1748, 0.1549, 0.8396], ["O", "2i", 0.0145, 0.8311, 0.2108], ["O", "2i", 0.2269, 0.2965, 0.9675], ["S", "2i", 0.169, 0.834, 0.973], ["S", "2i", 0.3337, 0.1354, 0.7231], ["Cl", "2i", 0.152, 0.4152, 0.6152]]}}, "values": {"formation_energy_eV_per_atom": -0.246, "energy_above_hull_meV_per_atom": 208, "cohesive_energy_eV_per_atom": 4.54, "band_gap_eV": 1.83, "gap_is_direct": false, "least_direct_gap_eV": 1.84, "density_g_per_cm3": 1.57, "volume_Å3_per_atom": 10.73, "magnetic_order": "none", "covalent_groups_of_non_metals_per_formula_unit": {"C12H17ClN2O2PS2": 2}, "dimensions_of_bonding": 0, "is_polar": false, "nearest_neighbours_Å": {"N–H": 1.02, "H–C": 1.08, "N–C": 1.32, "C–C": 1.39, "C–O": 1.45, "P–O": 1.58, "C–S": 1.72, "C–Cl": 1.74, "N–Ni": 1.89, "P–S": 1.94}, "neighbours": {"N1": "1 C at 1.34 Å, 1 P at 1.65 Å (C–N–P 131°) and 1 Ni at 1.89 Å", "N2": "1 H at 1.02 Å and 2 C at 1.32 and 1.45 Å (C–N–C 124°)", "H1, H2, H3, H4, H5, H6, H7, H8, H9, H10, H11, H12, H13, H14, H16 and H17": "1 C at 1.08 to 1.10 Å", "H15": "1 N at 1.02 Å, facing 1 S at 2.28 Å (N–H···S 145°)", "Ni": "2 N at 1.89 Å (180° apart) and 2 S at 2.22 Å [NiN₂S₂ square, angles 74 to 106°]", "C1 and C3": "2 H at 1.09 Å (109° apart), 1 O at 1.45 to 1.46 Å and 1 C at 1.50 Å (O–C–C 107 to 108°)", "C2, C7, C9 and C12": "1 H at 1.08 to 1.09 Å and 2 C at 1.39 to 1.40 Å (C–C–C 119 to 121°)", "C4 and C8": "3 H at 1.09 Å and 1 C at 1.50 Å", "C5": "2 N at 1.32 and 1.34 Å (126° apart) and 1 S at 1.72 Å", "C6": "2 C at 1.39 Å (121° apart) and 1 Cl at 1.74 Å", "C10": "3 C (1 at 1.39, 1 at 1.40 and 1 at 1.50 Å)", "C11": "2 H at 1.09 and 1.10 Å (107° apart), 1 N at 1.45 Å and 1 C at 1.50 Å (N–C–C 111°)", "P": "2 O at 1.58 Å, 1 N at 1.65 Å and 1 S at 1.94 Å", "O1 and O2": "1 C at 1.45 to 1.46 Å and 1 P at 1.58 Å (C–O–P 121 to 122°)", "S1": "1 C at 1.72 Å and 1 Ni at 2.22 Å (C–S–Ni 78°)", "S2": "1 P at 1.94 Å", "Cl": "1 C at 1.74 Å"}, "lowest_mixture_of_other_formulas": [{"formula": "CH4", "space_group": "I-43m", "share_of_atoms": 0.3, "formation_energy_eV_per_atom": -0.258, "structure_is_from": "the Materials Project"}, {"formula": "C", "share_of_atoms": 0.26}, {"formula": "NH4Cl", "space_group": "P-43m", "share_of_atoms": 0.16, "formation_energy_eV_per_atom": -0.706, "structure_is_from": "the Materials Project"}, {"formula": "(NH4)4P4O12", "space_group": "Cmce", "share_of_atoms": 0.16, "formation_energy_eV_per_atom": -1.334, "structure_is_from": "the Materials Project"}, {"formula": "(NH4)2P2S6", "space_group": "I222", "share_of_atoms": 0.08, "formation_energy_eV_per_atom": -0.406, "structure_is_from": "our own calculations"}, {"formula": "NiS2", "space_group": "Pa-3", "share_of_atoms": 0.04, "formation_energy_eV_per_atom": -0.46, "structure_is_from": "the Materials Project"}], "energy_above_that_mixture_meV_per_atom": 208}, "measured": ["Measured at 120 K: a = 7.850 Å, b = 10.187 Å, c = 11.691 Å, α = 113.28°, β = 97.46° and γ = 97.12° (Hosseinpoor et al., RSC Advances, 2024; COD 7249454). The relaxed volume is 3.7% smaller. In the measured cell, the relaxed fractional coordinates put every atom but H within 0.24 Å of its measured place, and every H within 0.36 Å. A measured place of H is often rough, above all where it was found with X-rays, which hardly see H and put it too near the atom that it is bonded to."], "notes_on_the_results": {"notes": ["DFT reaches this structure both by itself and after a learned potential has taken the relaxation's first steps. No distortion of lower symmetry was looked for, except any that an order of spins or orbitals brings, so the crystal may be unstable against one.", "Through its 2 N and 2 S, Ni shares corners with 2 P. Through its 1 N, 2 O and 1 S, P shares a corner with 1 Ni. That count leaves out C and Cl.", "The strongest bonds, judged by their lengths, form separate NiC₂₄P₂O₄N₄H₃₄S₄Cl₂ groups, and the shortest contact between those is H–H at 2.24 Å. Between atoms other than H it is C–C at 3.40 Å.", "The formation energy is relative to N₂ molecules, H₂ molecules, ferromagnetic fcc Ni, graphite, black P (measured enthalpies usually start from red P or else from white P, which lies higher), O₂ molecules, orthorhombic S₈ and Cl₂ molecules.", "No moments survive from a start with parallel spins.", "The band gap is indirect, from Γ to the zone-boundary point k = (0.5, 0, −0.5). The least direct gap lies at Γ. Here k is in the reciprocal axes of the conventional cell.", "In our tests on crystals of molecules, so narrow a gap in r²SCAN+rVV10 was typically 40 to 50% narrower than HSE06's."]}, "run_times": {"relaxation_and_ground_state": ["The learned potential PET-OMat, first guess at the structure, which DFT may not use (75 atoms): 39 s on 4 vCPUs (Intel Xeon).", "r²SCAN+rVV10 single point, 2 runs (75 atoms, 12 k-points, spin-polarised): 32 to 44 s each on 16 vCPUs.", "r²SCAN+rVV10 relaxation, 4 runs (75 atoms): from 11 s (12 k-points, 2 steps) to 1.8 min (12 k-points, 17 steps) on 16 vCPUs, summing to 3.2 min.", "r²SCAN+rVV10 single point with band energies, 2 runs (75 atoms, 12 k-points): 39 s (bands at 38 k-points) and 74 s (bands at 65 k-points) on 16 vCPUs (Intel Xeon).", "Together these used 1.8 vCPU-hours."]}}